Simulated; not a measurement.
{"formula": "Ca2Cu3As4", "space_group": "Ibam", "property": "electric field gradients and quadrupole couplings", "method": {"name": "r²SCAN", "program": "dft", "known_error": "In our tests on 74 crystals, 83 quadrupole couplings of various elements lay typically 10% from the measured ones, and within 25% four times in five, though small ones can be far off."}, "notes": ["The gradients are for atoms at rest. Vzz is the tensor's principal value of largest size. A coupling is the size of eQVzz/h, for the isotope's tabulated quadrupole moment Q (Stone, IAEA, INDC(NDS)-0833, 2021). A site's number counts its element's sites in the structure's order."], "caution": "Some of these results are doubtful; see the notes after them.", "structure": {"cell": {"a": 5.778, "b": 11.519, "c": 10.154}, "sites": [["Ca", "8j", 0.2509, 0.1259, 0], ["Cu", "4a", 0, 0, 0.25], ["Cu", "8g", 0, 0.244, 0.25], ["As", "16k", 0.2374, 0.3796, 0.1234]], "relaxed_in": "r²SCAN", "starting_structure": "a guess, made by putting other elements into another crystal's structure, and relaxing or resizing it with learned potentials"}, "values": {"sites": {"Ca": {"Vzz_1e21_V_per_m2": -0.15, "asymmetry": 0.34, "isotope": "43Ca", "quadrupole_coupling_size_MHz": 0.148, "highest_NQR_line_MHz": 0.031}, "Cu1": {"Vzz_1e21_V_per_m2": -0.22, "asymmetry": 0.78, "Vzz_axis": "along c", "isotope": "63Cu", "quadrupole_coupling_size_MHz": 1.18, "highest_NQR_line_MHz": 0.649}, "Cu2": {"Vzz_1e21_V_per_m2": -0.67, "asymmetry": 0.43, "Vzz_axis": "at 41° to its shortest bond (to As)", "isotope": "63Cu", "quadrupole_coupling_size_MHz": 3.57, "highest_NQR_line_MHz": 1.84}, "As": {"Vzz_1e21_V_per_m2": 20.4, "asymmetry": 0.1, "isotope": "75As", "quadrupole_coupling_size_MHz": 154, "highest_NQR_line_MHz": 77.0}}}, "ground_state": {"method": "r²SCAN", "program": "dft", "energy_above_hull_meV_per_atom": 0, "magnetic_order": "none"}, "notes_on_the_results": {"notes": ["At Cu1, a coarser mesh of k-points changes the gradient by 15%.", "At Cu2, a coarser mesh of k-points changes the gradient by 9%.", "By Löwdin's projections, Cu1's d orbitals hold 9.74 electrons, and dxy + dx²−y² − (dxz + dyz)/2 − dz² is 0.00, with z along the axis of Vzz; Cu2's d orbitals hold 9.74 electrons, and dxy + dx²−y² − (dxz + dyz)/2 − dz² is +0.01, with z along the axis of Vzz. These counts move charge from anions to cations, so they compare only between sites with like neighbours, and to about 0.03 electron. A positive imbalance makes Vzz more positive, but uneven p orbitals, which aren't counted, often outweigh it.", "At Ca and As, a coarser mesh of k-points may change the gradient by up to a quarter, or by 0.04 × 10²¹ V/m² where it is small."]}, "run_times": {"this_property": ["r²SCAN single point with electric field gradients, 2 runs (18 atoms): 18 s (288 k-points) and 38 s (576 k-points) on 16 vCPUs (Intel Xeon).", "r²SCAN single point (18 atoms, 288 k-points): 51 s on 16 vCPUs (Intel Xeon).", "Together these used 29 vCPU-minutes."]}}